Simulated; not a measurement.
{"material": "Pnma YF₃(101) on Im-3m Fe(110)", "what": "A dielectric film's permittivity, and the inverse capacitance of its ideal interface, calculated in r²SCAN+rVV10", "check_against_measurements": "The interface capacitance from this method failed its check against measurements, so it is only an ideal, abrupt interface's and shouldn't be taken for a real device's. On six measured capacitors it did worse than guessing, being about 60 m²/F too low for two of amorphous Al₂O₃, for which sapphire stood in, and from 7 too low to 9 too high for the others. The permittivities were far better than guessing, but also missed the bars that were set beforehand: the static one through a few crystals with soft modes, and the electronic one narrowly.", "cell": {"method": "Both lattices are from r²SCAN+rVV10 in VASP, and the electrode is strained to fit the film. This is the pair's smallest fit, whose faces needn't be those that would grow. The learned potential PET-MAD, with D3's dispersion, relaxed 32 placings and chose the endings and how the two lie. The potential has no spin, so it held the electrode rigid, with stand-ins for any Fe or Co. r²SCAN+rVV10 in our DFT code then relaxed the stack to 0.01 eV/Å, within any symmetry that it nearly had, and with the electrode's last 3 Å held where that potential left it. In DFT the electrode started as a ferromagnet. It wasn't searched for unstable modes, and nothing tests whether the two would react.", "film": {"bulk_lattice_lengths_A": [6.37, 6.835, 4.34], "atoms": 96, "thickness_between_outer_atoms_A": 21.8, "plane_at_the_interface_before_relaxing": "1 F"}, "electrode": {"bulk_lattice_lengths_A": [2.855, 2.855, 2.855], "atoms": 45, "thickness_between_outer_atoms_A": 8.2, "plane_at_the_interface_before_relaxing": "9 Fe", "strain_in_the_plane": "+3.9% and −2.3%"}, "shortest_distance_across": "2.10 Å, from the electrode's Fe to the film's F"}, "definitions": "The permittivity is along the film's normal. For a film of thickness t, 1/C per area is t/(ε ε₀) plus this one interface's inverse capacitance, and a capacitor's other interface adds its own. t counts from where the film would begin if all its atoms had the density of its middle, and each Å by which that plane is moved into the film adds 11.29/ε m²/F. A negative value only means that the film acts thinner than t. The added oxide thickness is the same quantity in Å of SiO₂. The electrode's imperfect screening is included. A small part of that, the Fermi level's rise within its bands, was worked out from its levels outside the program. Here t counts from 1.57 Å above the electrode's highest atom. Our DFT code's own output counts t from the input's dielectric_boundary, midway between the two sides, and lacks that small part, so it prints another value.", "with_relaxed_ions": {"method": "r²SCAN+rVV10, on 4×4 k-points with 0.15 eV of Gaussian smearing. A charged sheet over the film draws in 3×10¹² electrons per cm², and the values come from a straight line through the potential's change in the film. The ions relax in its field, at 0 K, with the film free along its normal and in shear but clamped in its plane. Constant forces cancel those that the first relaxation left.", "program": "Our DFT code (PAW, 500 eV)", "known_error": "The permittivity was a median of 4% from measurements at room temperature, on 39 crystals, but four of the five measured above 30 came out 18 to 110% too high. The inverse capacitance failed its check, and in trials on about 40 stacks a thicker film, a tighter relaxation or an electrode's finer k-mesh moved it by up to 0.8 m²/F, but for one that then fell into another structure.", "warnings": ["Some of these results are doubtful; see the notes after them."], "moment_of_the_cell_bohr_magnetons": 123.3, "errors_from_the_lines_bend_and_any_leak_alone": {"permittivity": 0.1, "inverse_capacitance_m2_per_F": 0.1}, "static_permittivity": 12.1, "inverse_interface_capacitance_m2_per_F": 0.5, "added_oxide_thickness_A": 0.2, "notes_on_the_results": {"warnings": ["The gate stack's results may be inaccurate because the permittivity varies by 1.1% near the middle of the film. Use a thicker film of one material."]}}, "with_frozen_ions": {"method": "r²SCAN+rVV10, on 4×4 k-points with 0.15 eV of Gaussian smearing. A charged sheet over the film draws in 3×10¹² electrons per cm², and the values come from a straight line through the potential's change in the film. The ions are frozen.", "program": "Our DFT code (PAW, 500 eV)", "known_error": "The permittivity was 5% too high on average, against 36 measured crystals. This inverse capacitance wasn't compared with measurements. A k-mesh twice as fine moved it by up to 0.3 m²/F on ten electrodes. VASP repeated it within 0.5 on five of the six stacks that had a value in both codes.", "moment_of_the_cell_bohr_magnetons": 123.3, "errors_from_the_lines_bend_and_any_leak_alone": {"permittivity": 0.0008, "inverse_capacitance_m2_per_F": 0.02}, "electronic_permittivity": 2.56, "inverse_interface_capacitance_m2_per_F": 0.4, "added_oxide_thickness_A": 0.1}, "bulk_crystal": {"method": "The dielectric response of the film's bulk crystal in r²SCAN+rVV10, along the film's normal, at 0 K and in a fixed cell", "program": "our DFT code", "known_error": "Against measurements, the electronic value was 5% too high on average (41 crystals). The static one was a median of 5% off (43), but up to 60% too high where a mode is soft, and over three times too high in rutile.", "pressure_at_this_lattice_GPa": 0.1, "static_permittivity": 11.8, "electronic_permittivity": 2.56}, "structure": {"about": "As relaxed above. The first 96 atoms are the film's.", "cell_in_the_plane_A": [[6.835, 0.0], [0.0, 7.708]], "symbols": "F F F F Y Y F F F F Y Y F F F F F F F F Y Y F F F F Y Y F F F F F F F F Y Y F F F F Y Y F F F F F F F F Y Y F F F F Y Y F F F F F F F F Y Y F F F F Y Y F F F F F F F F Y Y F F F F Y Y F F F F Fe Fe Fe Fe Fe Fe Fe Fe Fe Fe Fe Fe Fe Fe Fe Fe Fe Fe Fe Fe Fe Fe Fe Fe Fe Fe Fe Fe Fe Fe Fe Fe Fe Fe Fe Fe Fe Fe Fe Fe Fe Fe Fe Fe Fe", "positions_A": "1.72 5.78 37.45; 1.72 2.02 36.90; 3.79 0.29 36.71; 6.48 0.29 36.71; 1.72 4.03 36.15; 1.72 7.61 36.03; 3.89 3.39 35.91; 6.37 3.39 35.91; 3.10 5.73 35.36; 0.33 5.73 35.36; 5.13 1.38 35.38; 5.13 4.97 34.74; 2.99 1.22 34.52; 0.44 1.22 34.52; 5.13 7.19 34.15; 1.72 3.67 33.97; 5.13 2.94 33.59; 1.72 6.99 33.25; 3.87 5.29 32.91; 6.40 5.29 32.91; 1.72 1.44 32.66; 1.72 5.04 32.13; 3.87 0.86 32.11; 6.40 0.86 32.11; 3.00 3.17 31.79; 0.44 3.17 31.79; 5.13 6.73 31.66; 5.13 2.56 31.26; 3.00 6.47 30.88; 0.43 6.47 30.88; 5.13 4.75 30.51; 1.72 1.12 30.37; 5.13 0.48 29.90; 1.72 4.55 29.75; 3.86 2.84 29.38; 6.41 2.84 29.38; 1.72 6.75 29.02; 1.72 2.58 28.59; 3.86 6.12 28.50; 6.41 6.12 28.50; 3.00 0.74 28.16; 0.44 0.74 28.16; 5.13 4.26 28.10; 5.13 0.10 27.64; 2.99 4.00 27.33; 0.44 4.00 27.33; 5.13 2.30 26.94; 1.72 6.38 26.77; 5.13 5.73 26.31; 1.72 2.10 26.15; 3.86 0.39 25.76; 6.41 0.39 25.76; 1.72 4.30 25.45; 1.72 0.14 24.98; 3.86 3.67 24.93; 6.41 3.67 24.93; 3.00 5.99 24.58; 0.44 5.99 24.58; 5.14 1.82 24.50; 5.13 5.36 24.06; 3.00 1.56 23.72; 0.44 1.56 23.72; 5.14 7.56 23.34; 1.72 3.93 23.19; 5.14 3.28 22.73; 1.72 7.36 22.57; 3.86 5.65 22.18; 6.41 5.65 22.18; 1.72 1.85 21.84; 1.72 5.39 21.41; 3.85 1.22 21.33; 6.42 1.22 21.33; 2.99 3.54 21.01; 0.45 3.54 21.00; 5.13 7.08 20.92; 5.14 2.91 20.47; 2.99 6.82 20.15; 0.45 6.82 20.15; 5.13 5.11 19.75; 1.71 1.47 19.54; 5.14 0.80 19.13; 1.72 4.94 18.92; 3.83 3.17 18.65; 6.45 3.20 18.62; 1.71 7.17 18.30; 1.72 2.99 17.72; 3.78 6.46 17.73; 6.48 6.45 17.73; 2.98 1.09 17.30; 0.45 1.09 17.28; 5.12 4.58 17.37; 5.12 0.43 16.84; 3.08 4.19 16.48; 0.35 4.22 16.39; 5.17 2.57 16.35; 5.16 6.06 15.69; 5.15 5.06 6.00; 6.29 5.92 8.00; 5.14 5.06 10.01; 6.30 5.93 12.01; 5.15 5.01 13.87; 5.15 7.63 6.00; 6.29 0.78 8.00; 5.15 7.64 10.00; 6.29 0.80 12.01; 5.12 7.68 13.89; 0.59 6.77 6.00; 1.73 7.63 8.00; 0.59 6.78 10.00; 1.73 7.64 11.99; 0.62 6.82 13.98; 2.87 5.92 6.00; 4.01 6.77 8.00; 2.86 5.91 10.01; 3.99 6.76 11.99; 2.82 5.96 13.99; 5.15 2.49 6.00; 6.29 3.35 8.00; 5.16 2.50 10.02; 6.29 3.35 12.10; 5.11 2.41 14.16; 0.59 1.64 6.00; 1.73 2.49 8.00; 0.60 1.65 10.02; 1.73 2.50 12.04; 0.59 1.62 14.02; 2.87 0.78 6.00; 4.01 1.64 8.00; 2.87 0.78 10.00; 4.01 1.64 12.02; 2.86 0.79 13.99; 0.59 4.21 6.00; 1.73 5.06 8.00; 0.58 4.20 10.03; 1.72 5.05 12.04; 0.64 4.25 14.20; 2.87 3.35 6.00; 4.01 4.21 8.00; 2.86 3.34 10.01; 3.99 4.18 12.01; 2.87 3.35 14.04"}, "run_times": ["structure search with the learned potential PET-MAD and D3 (141 atoms): 330 s on 16 vCPUs (AMD EPYC).", "r²SCAN+rVV10 relaxation of the stack in our DFT code (141 atoms): 1,403 s on 32 vCPUs (AMD EPYC).", "r²SCAN+rVV10 gating of the stack with frozen ions in our DFT code (141 atoms): 1,388 s on 32 vCPUs (AMD EPYC).", "r²SCAN+rVV10 gating of the stack with relaxed ions in our DFT code (141 atoms): 5,000 s on 60 vCPUs (Intel Xeon).", "r²SCAN+rVV10 dielectric response of the bulk crystal in our DFT code (16 atoms): 50 s on 16 vCPUs (AMD EPYC)."]}